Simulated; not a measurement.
{"formula": "Ca6Bi2AsP", "space_group": "P2_1/c", "property": "point defect", "of": {"defect": "Bi on As's site"}, "method": {"name": "DD-RSH-CAM supercell at one k-point, with the atoms held where r²SCAN+rVV10 left them after a search in PBEsol, and corrected for its size", "program": "VASP 6.6.1, with our DFT code for the band gap and the permittivities, and pydefect 0.10.1 for the correction"}, "notes": ["Charges from +2 to −2 were calculated, in a supercell of 60 atoms whose images lie 10.9 Å apart. There, at one mean-value k-point, away from Γ, VASP relaxed 17 defect structures with PBEsol, and then, with r²SCAN+rVV10, the best at each charge that the defect held. A relaxation stops, often at its first step in the second functional, once it is predicted to gain under 4 meV more in the first or 8 meV in the second, and that gain is counted. One that runs out of steps may have up to 50 meV left. The size correction (after Kumagai and Oba) uses a static permittivity of 17 to 25 by axis.", "An electron that might trap itself beside it wasn't sought. Only the nearest neighbours are listed, so longer bonds may be left out.", "The remaining notes are on the crystal's structure and ground state.", "Without spin–orbit coupling, the gap in r²SCAN+rVV10 of a compound of Pb, Bi or Po can be far wider than the real one, as it is in PbTe and Bi₂Te₃.", "With spin–orbit coupling a gap in r²SCAN+rVV10 is usually too narrow, so it needn't be nearer the real one than the gap without."], "caution": "Some of these results are doubtful; see the notes after them.", "values": {"host_band_gap_eV": 1.49, "stable_charges": [2, 0], "further_charges_may_be_stable": true, "transition_levels": [{"charges": "+2/0", "above_valence_band_eV": 0.12, "below_conduction_band_eV": 1.37}]}, "structure": {"cell": {"a": 7.514, "b": 7.875, "c": 13.065, "beta": 125.12}, "sites": [["Ca", "4e", 0.1447, 0.0444, 0.2525], ["Ca", "4e", 0.2504, 0.6944, 0.054], ["Ca", "4e", 0.3635, 0.1993, 0.0547], ["Bi", "4e", 0.2678, 0.0653, 0.7499], ["As", "2a", 0, 0, 0], ["P", "2d", 0.5, 0, 0.5]], "relaxed_in": "r²SCAN+rVV10", "starting_structure": "a calculated one from the Alexandria database"}, "ground_state": {"method": "r²SCAN+rVV10", "program": "our DFT code", "energy_above_hull_meV_per_atom": 6, "magnetic_order": "none"}, "notes_on_the_results": {"notes": ["VASP then ran DD-RSH-CAM on five of the defect's structures and on the perfect cell, with the atoms held. Those are the states that were stable in r²SCAN or might become so, and the hybrid hasn't tested any other charge. The valence-band top is the perfect cell's highest level, moved by r²SCAN's step from its k-point to the true top, and the gap of 1.5 eV is DD-RSH-CAM's by our DFT code. These values leave out spin–orbit coupling, which narrows the ground state's gap by 0.28 eV. DD-RSH-CAM's share of exact exchange falls from 100% at short range to 12% at long range, which is the inverse of the crystal's electronic permittivity, and is half way between at 0.4 Å.", "As the Fermi level rises through the gap, the defect's charge goes from +2 to 0. (+2/0) lies 0.12 eV above the valence-band top and 1.37 eV below the conduction-band bottom. It takes more than one electron at once, but there the charge +1 lies 0.00 eV higher, so near that a negative U isn't shown. No negative state was found to be stable in the gap (though the crossing (0/−1) lies only 0.44 eV inside the conduction band).", "Counting from the valence-band top, the study from r²SCAN+rVV10's energies, in HSE06's gap of 1.4 eV, has (+1/0) at 0.12 eV. That puts (+1/0) 1.25 eV below HSE06's conduction-band bottom. That study's energy at a charge of +1 isn't plain r²SCAN's, whose self-interaction tends to spread a carrier. The trapped hole's energy is taken from its orbital, as calculated in the same structure without that carrier.", "At a charge of 0, it has 6 Ca at 3.04 Å, where As had 6 Ca at 2.84 to 2.88 Å. At a charge of +2, it has 6 Ca at 3.07 to 3.13 Å and 1 Bi at 3.57 Å, where As had 6 Ca at 2.84 to 2.88 Å, and 2 Bi atoms have moved 0.6 to 0.7 Å towards the defect's site.", "At a charge of +2 at least one starting structure didn't settle, or rearranged the whole cell, and is left out. That near the valence-band top, and at so high a charge, (+2/0) may not lie in the gap at all, given the error of the correction for the cell's size."], "on_the_method": {"known_error": "This sort of defect wasn't checked systematically, but donors' levels deeper than 0.1 eV were 0.4 eV from measured ones on average, and anion vacancies' 0.2 eV."}}, "run_times": {"this_property": ["Our DFT code, r²SCAN DFPT permittivity and Born charges with their ground state (20 atoms, 36 k-points, further k-points of its own for the field's response): 3.0 min on 16 vCPUs (AMD EPYC).", "Our DFT code, RPA@r²SCAN dielectric matrix at one q-point with its ground state (20 atoms, 1 k-point, 2,638 empty bands, 100 eV screening cutoff): 97 s on 16 vCPUs (Intel Xeon).", "Our DFT code, DD-RSH-CAM single point (20 atoms, 24 k-points): 5.5 min on 32 vCPUs (Intel Xeon).", "Our DFT code, r²SCAN single point (20 atoms, 18 k-points): 19 s on 4 vCPUs (AMD EPYC).", "Our DFT code, r²SCAN single point (20 atoms, 72 k-points): 20 s on 16 vCPUs (AMD EPYC).", "Our DFT code, r²SCAN single point with band energies (20 atoms, 18 k-points, bands at 53 k-points): 23 s on 16 vCPUs (AMD EPYC).", "Our DFT code, r²SCAN single point with band energies (20 atoms, 18 k-points, bands at 5 k-points): 26 s on 4 vCPUs (AMD EPYC).", "Our DFT code, HSE06 single point (20 atoms, 24 k-points): 3.4 min on 32 vCPUs (Intel Xeon).", "Our DFT code, r²SCAN single point with band energies (20 atoms, 36 k-points, bands at 4 k-points): 7 s on 16 vCPUs (AMD EPYC).", "Our DFT code, r²SCAN DFPT Γ-point phonons, permittivity and Born charges with their ground state (20 atoms, 36 k-points, further k-points of its own for the field's response): 4.8 min on 16 vCPUs (Intel Xeon).", "pydefect, finite-size charge corrections, 25 runs: 1 to 4 s each on 4 vCPUs, summing to 54 s.", "Its runs, timed or not, include those on the perfect crystal, and the semilocal search for the defect's structures."]}}